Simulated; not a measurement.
{"formula": "TiCo6Si6", "space_group": "P6/mmm", "property": "orbital make-up of the electronic states", "method": {"name": "r²SCAN, with Löwdin's projections of the states", "program": "our DFT code", "known_error": "In our tests on 61 crystals, our DFT code and VASP agreed within 0.05 eV on a centre and 1 point on a share nine times in ten, but another choice of orbitals often changes a share by 10 to 60% of itself, and typically moves a centre by 0.1 eV, or by 0.3 for an early metal's d and 0.7 for a metal's p."}, "notes": ["Our DFT code projects the states on free atoms' orbitals, made orthogonal by Löwdin's method, and our own script averages over energy, so counts and shares are approximate.", "A shell's centre is the mean energy of the middle 80% of its filled states, over all its element's atoms, and its marks are the means around their 10% and 90% points. Its count includes its share of the bonds, so a formally empty shell has one too.", "Energies are from the Fermi level, and states are counted down to −12 eV, or −17 for Ti 3d and Si 3p. A shell may have gaps between its marks, so its centre is a mean and needn't be a level. Weight in a distant band can pull a mark far out, and the centre too.", "Densities of states are of both spins, and are converged to about 5%, except beside narrow peaks and in dips. Those at the Fermi level are averaged over about 0.1 eV, so beside a steep edge they take in its tail.", "The rest of the states lies in shells that aren't named, such as most elements' outer s, or in no orbital, as between the atoms. Most metals' empty p shells aren't projected on, so their neighbours' counts and shares take in part of that weight.", "The remaining notes are on the crystal's structure and ground state.", "r²SCAN puts the magnetic metals Cr, Fe and Co too low in energy beside many of their compounds, so one that has been made can seem unstable, most of all where that element is among its competing phases.", "r²SCAN can give a metal moments that are too large, or that the real one lacks, and can choose the wrong order."], "caution": "The crystal's structure or ground state is in some doubt; see the notes after the results.", "structure": {"cell": {"a": 4.814, "c": 7.41}, "sites": [["Ti", "1a", 0, 0, 0], ["Co", "6i", 0.5, 0, 0.2491], ["Si", "2c", "1/3", "2/3", 0], ["Si", "2d", "1/3", "2/3", 0.5], ["Si", "2e", 0, 0, 0.3395]], "relaxed_in": "r²SCAN", "starting_structure": "a guess, made by putting other elements into a known structure and scaling its cell"}, "values": {"filled_shells": {"Ti 3d": {"electrons_per_atom": 3.0, "centre_eV": -2.43, "lower_mark_eV": -6.5, "upper_mark_eV": -0.4}, "Co 3d": {"electrons_per_atom": 8.0, "centre_eV": -2.21, "lower_mark_eV": -4.7, "upper_mark_eV": -0.6}, "Si 3p": {"electrons_per_atom": 2.9, "centre_eV": -4.66, "lower_mark_eV": -9.1, "upper_mark_eV": -1.8}}, "states_at_the_fermi_level_per_eV_per_atom": 0.31, "mean_states_per_eV_per_atom_in_ranges_from_the_fermi_level": {"−1.5 to 0 eV": 1.07, "−0.3 to 0 eV": 0.44, "0 to 0.3 eV": 0.38, "0 to 1.5 eV": 0.5}, "shares_at_the_fermi_level_percent": {"Co 3d": 59, "Si 3p": 18, "Ti 3d": 16, "the rest": 6}, "states_at_the_fermi_level_per_eV_per_atom_of_its_element": {"Ti 3d": 0.67, "Co 3d": 0.4, "Si 3p": 0.12}}, "ground_state": {"method": "r²SCAN", "program": "our DFT code", "energy_above_hull_meV_per_atom": 102, "magnetic_order": "ferromagnetic", "kind_of_order_is_decided_in_this_method": false}, "notes_on_the_results": {"notes": ["Within 1.5 eV of the Fermi level the density of states, per eV and atom and averaged over about 0.1 eV, is highest (2.02) at −0.85 eV. It stays above half of that from −1.18 to −0.53 eV. Within 1.5 eV of the Fermi level it is lowest (0.14) at the upper end of that range.", "The remaining notes are on the crystal's structure and ground state.", "The magnetic order is undecided, since the lowest states are too close to rank with confidence."]}, "run_times": {"this_property": ["Our DFT code, r²SCAN single point with density of states (13 atoms, 405 k-points, 2,304-point k-mesh for the density of states, spin-polarised): 29 s on 16 vCPUs (AMD EPYC)."]}}